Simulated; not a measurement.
{"formula": "ScPdSn4", "space_group": "I4/mcm", "property": "orbital make-up of the electronic states", "method": {"name": "r²SCAN, with Löwdin's projections of the states", "program": "our DFT code", "known_error": "In our tests on 61 crystals, our DFT code and VASP agreed within 0.05 eV on a centre and 1 point on a share nine times in ten, but another choice of orbitals often changes a share by 10 to 60% of itself, and typically moves a centre by 0.1 eV, or by 0.3 for an early metal's d and 0.7 for a metal's p."}, "notes": ["Our DFT code projects the states on free atoms' orbitals, made orthogonal by Löwdin's method, and our own script averages over energy, so counts and shares are approximate.", "A shell's centre is the mean energy of the middle 80% of its filled states, over all its element's atoms, and its marks are the means around their 10% and 90% points. Its count includes its share of the bonds, so a formally empty shell has one too.", "Energies are from the Fermi level, and states are counted down to −12 eV, or −17 for Sc 3d, Sn 5s and Sn 5p. A shell may have gaps between its marks, so its centre is a mean and needn't be a level. Weight in a distant band can pull a mark far out, and the centre too.", "Densities of states are of both spins, and are converged to about 5%, except beside narrow peaks and in dips. Those at the Fermi level are averaged over about 0.1 eV, so beside a steep edge they take in its tail.", "The rest of the states lies in shells that aren't named, such as most elements' outer s, or in no orbital, as between the atoms. Most metals' empty p shells aren't projected on, so their neighbours' counts and shares take in part of that weight.", "The d shell of Sc is wide enough to take in part of the neighbours' states, so its weight in the filled states and at the Fermi level can be too high.", "These states are calculated without spin–orbit coupling, which would split Sn 5p.", "The remaining notes are on the crystal's structure and ground state.", "r²SCAN puts grey tin, the reference for Sn, about 0.1 eV per atom too far below white tin, the metal (against the real difference in Mehl et al., arXiv:2010.07168). So a metal's formation energy can be about 0.1 eV too high for each Sn atom, as our fit to measured intermetallics also finds, with a wide scatter. That changes its energy above the hull only where elemental Sn is a competing phase."], "structure": {"cell": {"a": 6.507, "c": 13.215}, "sites": [["Sc", "4a", 0, 0, 0.25], ["Pd", "4c", 0, 0, 0], ["Sn", "16l", 0.1618, 0.6618, 0.1106]], "relaxed_in": "r²SCAN", "starting_structure": "a calculated one from the Alexandria database"}, "values": {"filled_shells": {"Sc 3d": {"electrons_per_atom": 1.9, "centre_eV": -1.84, "lower_mark_eV": -5.7, "upper_mark_eV": -0.3}, "Pd 4d": {"electrons_per_atom": 9.3, "centre_eV": -3.62, "lower_mark_eV": -5.2, "upper_mark_eV": -2.2}, "Sn 5s": {"electrons_per_atom": 1.5, "centre_eV": -7.18, "lower_mark_eV": -9.9, "upper_mark_eV": -2.5}, "Sn 5p": {"electrons_per_atom": 2.6, "centre_eV": -3.0, "lower_mark_eV": -7.5, "upper_mark_eV": -0.6}}, "states_at_the_fermi_level_per_eV_per_atom": 0.39, "mean_states_per_eV_per_atom_in_ranges_from_the_fermi_level": {"−1.5 to 0 eV": 0.53, "−0.3 to 0 eV": 0.42, "0 to 0.3 eV": 0.45, "0 to 1.5 eV": 0.53}, "shares_at_the_fermi_level_percent": {"Sn 5p": 54, "Sc 3d": 28, "Pd 4d": 9, "Sn 5s": 6, "the rest": 4}, "states_at_the_fermi_level_per_eV_per_atom_of_its_element": {"Sc 3d": 0.67, "Pd 4d": 0.21, "Sn 5s": 0.034, "Sn 5p": 0.32}}, "ground_state": {"method": "r²SCAN", "program": "our DFT code", "energy_above_hull_meV_per_atom": 102, "magnetic_order": "none"}, "notes_on_the_results": {"notes": ["Within 1.5 eV of the Fermi level the density of states, per eV and atom and averaged over about 0.1 eV, is highest (0.96) at the upper end of that range. Within 1.5 eV of the Fermi level it is lowest (0.37) at −0.35 eV."]}, "run_times": {"this_property": ["Our DFT code, r²SCAN single point with density of states (12 atoms, 6×6×6 k-mesh, 11×11×11 k-mesh for the density of states): 34 s on 16 vCPUs (Intel Xeon)."]}}